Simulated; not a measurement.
{"formula": "CeO2", "space_group": "Fm-3m", "property": "the optical frequencies, with the atoms that move in each", "method": {"name": "lattice dynamics at Γ, starting from the crystal as relaxed in LAK", "program": "VASP 6.6.1", "run_in": "LAK", "as_run": ["VASP calculated the vibrations at Γ from displacements in LAK, for the relaxed crystal."], "in_general": "The harmonic frequencies at the zone centre of the primitive cell are calculated in the ground state's own method and magnetic order, for a metal or an insulator. They leave out the longitudinal shift, anharmonicity and the rest of the zone, so they can't show that a crystal is stable. Against 15 or more crystals' measurements, r²SCAN's and HSE06's highest frequency was typically 2 or 3% off, more if soft. Our DFT code gives the force constants, or VASP the forces on displaced atoms, from which our own scripts take them. The scripts impose the crystal's symmetry and the acoustic sum rule, and find the modes."}, "notes": ["VASP calculated the vibrations at Γ from displacements in LAK, for the relaxed crystal."], "values": {"lowest_optical_vibration_at_Γ_in_cm⁻¹": 243, "highest_vibration_at_Γ_without_the_longitudinal_shift_in_cm⁻¹": 420}, "structure": {"cell": {"a": 5.495}, "sites": [["Ce", "4a", 0, 0, 0], ["O", "8c", 0.25, 0.25, 0.25]], "relaxed_in": "LAK", "starting_structure": "a measured one from the Crystallography Open Database"}, "notes_on_the_results": {"notes": ["Optical vibrations at Γ in cm⁻¹, each with the element that has the largest share of its kinetic energy: 243 (×3, 81% O), 420 (×3, 100% O). In a polar crystal these are the transverse frequencies.", "Each element's frequency in cm⁻¹, if one of its atoms moved in every primitive cell, all in step, with the other atoms held, as a root mean square over sites and directions: Ce 105 and O 335. That leaves out the forces between an atom and its own copies, the nearest 3.9 Å away, so an atom that moved alone could be far faster. The root mean square of all the frequencies at Γ, with the three acoustic ones as zero, is 280 cm⁻¹."]}, "run_times": {"this_calculation": ["VASP, LAK forces in one displaced cell for Γ phonons, 2 runs (3 atoms, 7×7×7 k-mesh): 50 to 54 s each on 16 vCPUs (AMD EPYC)."]}}